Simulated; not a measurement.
{"formula": "Zn2Mo3O8", "space_group": "P6_3mc", "property": "an insulator's gap by self-consistent GW, with excitons in the screening", "method": {"name": "QSGW with the vertex, starting from the crystal as relaxed in r²SCAN+U (U = 2.7 eV on Mo)", "program": "VASP 6.6.1; our DFT code", "as_run": ["QSGW with the vertex, by VASP on top of our DFT code's G₀W₀, on the structure that r²SCAN+U relaxed in our DFT code, without spin–orbit coupling or phonons. Starting from HSE06, the levels and orbitals are iterated in both G and the screening, first plainly and then with the attraction between electrons and holes in the screening."], "in_general": "Quasiparticle self-consistent GW, with a vertex that adds the attraction between electrons and holes to its screening, and so removes most of plain QSGW's excess. A like method missed measured gaps by 0.3 eV on average over 101 crystals (Großmann and colleagues, 2025). Spin–orbit coupling and phonons, which both narrow gaps, are left out. Our DFT code calculates the first step and VASP the further cycles. Our own scripts extrapolate the first step in plane waves and k-points, add the cycles' change, corrected for their coarse mesh, and interpolate onto denser bands.", "caveats": ["The vertex's step is from 8 k-points, with 90 filled bands and 13 empty ones. The numerical error is about ±0.51 eV, its largest part from the vertex's bands and cycles."]}, "notes": ["The attraction between electrons and holes makes the electrons screen more strongly, and that is what narrows the gap."], "values": {"band_gap_by_QSGW_with_the_vertex_in_eV": null, "least_direct_gap_by_QSGW_with_the_vertex_in_eV": null}, "structure": {"cell": {"a": 5.773, "c": 9.91}, "sites": [["Zn", "2b", "1/3", "2/3", 0], ["Zn", "2b", "1/3", "2/3", 0.4318], ["Mo", "6c", 0.1454, 0.8546, 0.6982], ["O", "2a", 0, 0, 0.0554], ["O", "2b", "1/3", "2/3", 0.8039], ["O", "6c", 0.1669, 0.8331, 0.3146], ["O", "6c", 0.4882, 0.5118, 0.5831]], "relaxed_in": "r²SCAN+U (U = 2.7 eV on Mo)", "starting_structure": "a measured one from the Crystallography Open Database"}, "notes_on_the_results": {"notes": ["QSGW with the vertex, by VASP on top of our DFT code's G₀W₀, on the structure that r²SCAN+U relaxed in our DFT code, without spin–orbit coupling or phonons. Starting from HSE06, the levels and orbitals are iterated in both G and the screening, first plainly and then with the attraction between electrons and holes in the screening.", "Band gap by QSGW with the vertex: not settled. It is roughly 3.3 eV, but the error is too large to count it.", "Between the two edge states HSE06 gives a gap of 2.91 eV, one step of GW from it gives 3.31, QSGW gives 3.48 and QSGW with the vertex gives 3.32."]}, "run_times": {"this_calculation": ["Our DFT code, G₀W₀@HSE06 quasiparticle energies with their ground state (26 atoms, 2×2×2 k-mesh, 764 bands, 100 eV screening cutoff): 88 s on 4 vCPUs (AMD EPYC).", "Our DFT code, G₀W₀@HSE06 quasiparticle energies with their ground state (26 atoms, 24 k-points, 764 bands, 100 eV screening cutoff): 2.4 min on 16 vCPUs (AMD EPYC).", "Our DFT code, G₀W₀@r²SCAN quasiparticle energies with their ground state, 3 runs (26 atoms, 4 k-points): from 20 s (764 bands, 100 eV screening cutoff) to 77 s (1,507 bands, 165 eV screening cutoff) on 4 vCPUs (AMD EPYC), summing to 2.2 min.", "Our DFT code, G₀W₀@r²SCAN quasiparticle energies with their ground state (26 atoms, 4 k-points, 2,853 bands, 260 eV screening cutoff): 88 s on 16 vCPUs (AMD EPYC).", "Our DFT code, r²SCAN+U single point with band energies (26 atoms, 196 k-points, bands at 4 k-points): 35 s on 4 vCPUs (Intel Xeon 6975P-C)."]}}